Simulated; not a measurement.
{"material": "amorphous SiO₂/largely crystalline HfO₂ with an oxide layer of 75% Ge and 25% Mg", "family": "dipole layers between amorphous silica and largely crystalline hafnia", "design": {"dopant": "Mg", "codopant": "Ge", "share": 75}, "added_cations_1e14_per_cm2": {"Ge": 5.44, "Mg": 1.81}, "method": "Learned potentials made this structure. NEP89 quenched the two films, and PET-MAD relaxed them, and then, with every mass set to 25 u, melted the middle of the stack at 5000 K, held it at 3200 K for 4.5 ps, cooled it to 1400 K in 9 ps and then to 100 K, and relaxed it. r²SCAN at 500 eV (PAW, Γ point, dipole correction) then relaxed it for up to 12 steps, towards 0.12 eV/Å. Atoms tagged 0 stayed where the potentials put them, and those tagged 2 moved as one body. The undoped stacks' and crystalline oxides' values were calculated beforehand in the DFT code, with the same PAW files. A threshold shift is the vacuum step of a blank, which is the same stack with a layer of HfO₂, less this stack's.", "check_against_measurements": "This method missed its check: for six elements, differences between mean shifts were 0.32 V off, where 0.25 was allowed and predicting no change gives 0.44. That supports a large change's direction, and not its size. The other quantities are unchecked. No measured shift was compared for Ge.", "limits": "There is no silicon channel, gate metal or fixed charge, and the layer was put at the interface by hand. The potentials have no explicit long-range electrostatics. PET-MAD's energies favour large dipoles more than r²SCAN's do, so it probably exaggerates differences between layers. The slab's free faces can set its gap. The melt's height is fixed by an assumed volume for each oxide, which the added thickness mostly repeats.", "note": "This is one small glass. Its step scatters from glass to glass by 0.6 to 1.2 V, depending on the layer, so only the mean of many is a prediction. A state's shares are as the DFT code divides it among the atoms, and another division would give other shares.", "zero_of_the_shifts": "The blank only adds HfO₂ to HfO₂, which should shift nothing, yet its vacuum step lies 0.26 ± 0.05 V from that of the stack with no layer, for an unknown cause. So the zero of these shifts is unsure by about that much, and those from the blank were mostly more negative than the measured ones. This layer's mean shift is negative from the blank and positive from the stack with no layer, so the calculation doesn't show which way it moves a threshold.", "threshold_shift_of_all_cells_V": {"mean": -0.193, "standard_error": 0.07, "cells": 127, "mean_from_the_stack_with_no_layer": 0.063}, "r2SCAN": {"vacuum_step_hafnia_less_silica_eV": -0.338, "slab_gap_eV": 3.609, "highest_filled_state_shares": {"O": 0.95, "Si": 0.0, "Hf": 0.05, "Ge": 0.0, "Mg": 0.0}, "lowest_empty_state_shares": {"O": 0.6, "Si": 0.03, "Hf": 0.1, "Ge": 0.25, "Mg": 0.02}, "threshold_shift_V": -1.255, "largest_force_left_eV_per_angstrom": 0.101, "dopants": {"Ge": {"effective_coordination_number": 3.95, "oxygen_bond_angstrom": 1.756, "share_of_its_oxygens_on_Si": 0.06, "share_of_its_oxygens_on_Hf": 0.67}, "Mg": {"effective_coordination_number": 3.89, "oxygen_bond_angstrom": 2.0, "share_of_its_oxygens_on_Si": 0.57, "share_of_its_oxygens_on_Hf": 0.43}}, "Si_O_Si_bridges": 46, "oxygens_on_one_Si": 4, "O_O_bonds": 0}, "structure_from_the_learned_potentials": {"cell_angstrom": [10.5, 10.5, 29.0], "elements": "O O O Si O O Si O O Si Si Si O O Si Si O Si O Si O Si Si Si O O Si O Si O O O Si Si O O Si O O Si O O Si O O O O O O O O O O Si O Si Si O O Si O O O O O O O O Si O O O O O O O Hf Hf Hf Hf Hf Hf O Hf O Hf O O O O Hf O Hf O O O Hf O O Hf O O O O O O Hf Hf O O O O Hf Hf O O O O O O O O O O Hf O O O O O Hf Hf Hf Hf O Hf O Hf O O O O O Hf O Ge O O O O O O Mg O Ge Ge O O Mg O Ge O Ge O Ge O", "tags": "1001000010000011101111011111001000101000010000101111001100011000011101012112222121111112122211222211221111112121212121112122212122112222121212211111111111111111111111", "positions_angstrom": [[4.704, 8.677, 18.18], [1.394, 6.51, 7.508], [8.62, 4.161, 5.25], [0.462, 6.757, 11.086], [8.257, 10.079, 8.79], [5.277, 7.773, 5.722], [3.845, 8.242, 6.29], [9.301, 0.424, 6.689], [7.368, 9.078, 11.081], [4.896, 7.31, 9.001], [1.675, 0.043, 8.876], [8.517, 4.153, 8.378], [9.757, 8.275, 7.422], [2.667, 0.768, 7.839], [8.321, 10.18, 10.405], [7.146, 2.552, 11.01], [5.826, 2.627, 11.984], [6.628, 7.547, 6.576], [4.173, 5.963, 9.57], [4.235, 0.504, 13.386], [4.185, 1.9, 10.026], [5.676, 6.289, 12.818], [4.367, 3.67, 6.293], [5.857, 8.862, 11.612], [9.807, 10.027, 10.947], [9.681, 5.934, 11.742], [8.305, 5.195, 11.238], [0.884, 8.152, 11.801], [2.022, 5.938, 6.125], [6.277, 7.185, 8.143], [6.916, 5.75, 11.863], [3.202, 4.806, 6.159], [3.911, 0.792, 6.828], [8.727, 9.536, 7.34], [6.558, 2.75, 9.519], [3.847, 7.892, 7.894], [0.767, 9.779, 11.624], [3.892, 2.138, 5.87], [4.679, 3.568, 7.882], [0.535, 7.675, 8.228], [0.061, 2.708, 6.419], [8.267, 3.58, 11.524], [7.195, 4.681, 5.921], [7.486, 8.92, 6.508], [1.434, 8.998, 8.472], [0.747, 5.16, 5.408], [5.474, 5.549, 14.193], [3.81, 9.864, 6.048], [10.452, 7.099, 9.602], [7.726, 1.042, 11.149], [5.975, 7.885, 12.885], [3.455, 1.656, 12.548], [7.202, 4.192, 7.459], [10.064, 4.243, 6.07], [4.213, 6.309, 12.108], [3.403, 5.562, 10.96], [5.148, 2.332, 8.811], [7.341, 6.294, 5.86], [0.371, 0.977, 8.675], [4.227, 2.578, 11.492], [1.845, 10.412, 10.529], [2.702, 7.331, 5.536], [9.688, 4.899, 7.521], [8.979, 2.593, 8.495], [5.714, 4.137, 5.443], [1.816, 5.867, 10.994], [3.541, 3.994, 11.294], [8.28, 5.146, 9.625], [9.943, 1.676, 7.543], [5.055, 8.329, 10.292], [5.21, 1.019, 7.824], [5.281, 10.251, 12.316], [10.008, 0.793, 23.75], [3.518, 1.642, 16.909], [5.272, 1.269, 14.376], [1.259, 3.186, 21.734], [3.011, 4.603, 22.215], [1.258, 1.941, 23.321], [8.264, 7.185, 23.325], [7.209, 9.089, 15.955], [6.51, 4.604, 22.214], [7.212, 0.714, 18.613], [0.413, 0.589, 15.697], [8.37, 5.377, 19.534], [10.048, 9.529, 20.138], [2.779, 0.597, 18.499], [6.947, 6.992, 19.62], [8.27, 8.435, 21.742], [7.988, 9.994, 14.384], [1.26, 5.714, 21.934], [10.011, 9.85, 22.228], [1.262, 8.435, 21.741], [1.396, 3.291, 19.661], [3.455, 7.064, 16.178], [10.014, 8.482, 23.704], [3.01, 8.484, 23.698], [8.26, 1.938, 23.32], [3.008, 3.236, 23.69], [6.554, 6.894, 16.23], [5.31, 1.984, 16.346], [10.009, 3.234, 23.695], [4.759, 0.465, 21.931], [3.049, 4.412, 15.762], [8.041, 9.348, 17.824], [6.784, 9.917, 20.084], [2.81, 7.091, 19.71], [4.74, 7.186, 19.493], [4.767, 5.503, 16.068], [4.762, 5.718, 21.926], [5.75, 2.136, 18.529], [6.507, 3.235, 23.685], [2.93, 4.482, 20.099], [3.008, 9.852, 22.224], [8.344, 8.512, 19.646], [3.015, 6.041, 23.743], [6.585, 4.404, 20.124], [8.262, 0.462, 21.935], [10.106, 4.31, 20.053], [0.923, 3.601, 17.568], [8.389, 5.032, 14.681], [3.009, 0.795, 23.746], [8.449, 5.23, 17.599], [1.258, 0.463, 21.937], [4.757, 3.192, 21.731], [6.509, 9.853, 22.223], [8.943, 1.529, 18.6], [6.511, 6.042, 23.742], [8.667, 2.708, 16.331], [8.266, 3.186, 21.733], [8.262, 5.715, 21.931], [10.246, 1.893, 17.19], [4.8, 3.658, 19.521], [4.758, 1.941, 23.315], [4.763, 7.188, 23.321], [10.01, 6.04, 23.747], [10.011, 4.601, 22.219], [9.684, 6.956, 19.67], [1.262, 7.186, 23.326], [5.284, 9.152, 15.495], [6.512, 8.484, 23.695], [2.584, 9.716, 19.92], [4.761, 8.44, 21.739], [6.507, 0.795, 23.744], [1.141, 8.17, 19.675], [3.274, 2.146, 19.596], [0.249, 7.6, 16.224], [5.812, 3.832, 16.313], [6.671, 0.526, 16.677], [8.604, 2.125, 13.718], [0.734, 10.459, 13.1], [8.97, 7.582, 15.911], [2.63, 9.762, 16.609], [6.999, 0.935, 13.431], [0.488, 5.903, 16.031], [1.674, 10.002, 15.003], [9.06, 3.413, 14.798], [0.893, 8.447, 14.851], [4.766, 5.468, 18.376], [9.653, 0.482, 14.096], [0.663, 8.277, 17.73], [1.369, 4.418, 16.026], [3.145, 10.041, 14.042], [8.068, 6.017, 16.119], [1.006, 1.379, 18.758], [4.018, 8.631, 16.544], [0.368, 3.408, 14.939]]}, "structure_after_r2SCAN": {"cell_angstrom": [10.5, 10.5, 29.0], "elements": "O O O Si O O Si O O Si Si Si O O Si Si O Si O Si O Si Si Si O O Si O Si O O O Si Si O O Si O O Si O O Si O O O O O O O O O O Si O Si Si O O Si O O O O O O O O Si O O O O O O O Hf Hf Hf Hf Hf Hf O Hf O Hf O O O O Hf O Hf O O O Hf O O Hf O O O O O O Hf Hf O O O O Hf Hf O O O O O O O O O O Hf O O O O O Hf Hf Hf Hf O Hf O Hf O O O O O Hf O Ge O O O O O O Mg O Ge Ge O O Mg O Ge O Ge O Ge O", "tags": "1001000010000011101111011111001000101000010000101111001100011000011101012112222121111112122211222211221111112121212121112122212122112222121212211111111111111111111111", "positions_angstrom": [[5.172, 8.304, 18.13], [1.394, 6.51, 7.508], [8.62, 4.161, 5.25], [0.494, 6.682, 11.052], [8.257, 10.079, 8.79], [5.277, 7.773, 5.722], [3.845, 8.242, 6.29], [9.301, 0.424, 6.689], [7.488, 8.964, 11.048], [4.896, 7.31, 9.001], [1.675, 0.043, 8.876], [8.517, 4.153, 8.378], [9.757, 8.275, 7.422], [2.667, 0.768, 7.839], [8.392, 10.127, 10.405], [7.178, 2.489, 10.997], [5.873, 2.654, 11.951], [6.628, 7.547, 6.576], [4.198, 5.952, 9.582], [4.481, 0.4, 13.35], [4.196, 1.898, 10.035], [5.741, 6.188, 12.798], [4.367, 3.67, 6.293], [5.969, 8.763, 11.566], [9.879, 10.012, 10.967], [9.732, 5.857, 11.725], [8.357, 5.105, 11.249], [0.942, 8.08, 11.721], [2.022, 5.938, 6.125], [6.277, 7.185, 8.143], [6.954, 5.662, 11.811], [3.202, 4.806, 6.159], [3.911, 0.792, 6.828], [8.727, 9.536, 7.34], [6.584, 2.695, 9.5], [3.847, 7.892, 7.894], [0.865, 9.707, 11.602], [3.892, 2.138, 5.87], [4.679, 3.568, 7.882], [0.535, 7.675, 8.228], [0.061, 2.708, 6.419], [8.337, 3.486, 11.503], [7.195, 4.681, 5.921], [7.486, 8.92, 6.508], [1.434, 8.998, 8.472], [0.747, 5.16, 5.408], [5.642, 5.374, 14.135], [3.81, 9.864, 6.048], [10.459, 7.048, 9.579], [7.741, 0.965, 11.136], [6.06, 7.782, 12.831], [3.632, 1.586, 12.627], [7.202, 4.192, 7.459], [10.064, 4.243, 6.07], [4.254, 6.244, 12.13], [3.437, 5.512, 10.972], [5.148, 2.332, 8.811], [7.341, 6.294, 5.86], [0.371, 0.977, 8.675], [4.283, 2.547, 11.521], [1.9, 10.396, 10.503], [2.702, 7.331, 5.536], [9.688, 4.899, 7.521], [8.979, 2.593, 8.495], [5.714, 4.137, 5.443], [1.849, 5.799, 10.958], [3.552, 3.946, 11.33], [8.299, 5.11, 9.636], [9.943, 1.676, 7.543], [5.099, 8.307, 10.274], [5.21, 1.019, 7.824], [5.43, 10.173, 12.198], [10.509, 0.303, 23.656], [3.967, 1.247, 16.837], [5.638, 1.025, 14.3], [1.76, 2.696, 21.64], [3.512, 4.113, 22.121], [1.76, 1.451, 23.228], [8.765, 6.695, 23.231], [7.58, 8.674, 15.882], [7.012, 4.114, 22.121], [7.617, 0.233, 18.534], [0.754, 0.189, 15.735], [8.855, 4.913, 19.444], [10.549, 9.054, 20.036], [3.231, 0.179, 18.434], [7.443, 6.53, 19.544], [8.771, 7.945, 21.648], [8.323, 9.621, 14.315], [1.761, 5.224, 21.841], [10.512, 9.36, 22.134], [1.763, 7.945, 21.648], [1.876, 2.863, 19.579], [3.809, 6.671, 16.242], [10.515, 7.992, 23.61], [3.511, 7.994, 23.604], [8.761, 1.448, 23.226], [3.509, 2.746, 23.596], [6.957, 6.487, 16.164], [5.754, 1.605, 16.304], [10.51, 2.744, 23.601], [5.26, -0.025, 21.837], [3.426, 4.003, 15.712], [8.46, 8.905, 17.737], [7.254, 9.427, 20.007], [3.326, 6.655, 19.675], [5.244, 6.79, 19.441], [5.118, 5.113, 16.053], [5.263, 5.228, 21.833], [6.209, 1.705, 18.443], [7.008, 2.745, 23.592], [3.416, 4.043, 20.008], [3.509, 9.362, 22.13], [8.839, 8.049, 19.551], [3.516, 5.551, 23.649], [7.078, 3.936, 20.029], [8.763, -0.028, 21.842], [10.587, 3.845, 19.96], [1.294, 3.224, 17.473], [8.728, 4.626, 14.594], [3.51, 0.305, 23.652], [8.908, 4.809, 17.495], [1.759, -0.027, 21.843], [5.258, 2.701, 21.638], [7.01, 9.362, 22.129], [9.322, 1.102, 18.581], [7.012, 5.551, 23.648], [9.068, 2.246, 16.208], [8.767, 2.696, 21.64], [8.763, 5.224, 21.837], [10.612, 1.509, 17.196], [5.282, 3.227, 19.445], [5.259, 1.451, 23.222], [5.264, 6.698, 23.227], [10.512, 5.55, 23.653], [10.512, 4.111, 22.126], [10.167, 6.488, 19.578], [1.763, 6.696, 23.232], [5.646, 8.743, 15.428], [7.014, 7.993, 23.601], [3.038, 9.268, 19.813], [5.262, 7.95, 21.645], [7.008, 0.305, 23.65], [1.629, 7.692, 19.58], [3.758, 1.71, 19.521], [0.67, 7.178, 16.097], [6.208, 3.469, 16.209], [7.076, 0.096, 16.596], [8.942, 1.776, 13.601], [0.996, 10.271, 13.094], [9.382, 7.177, 15.809], [3.017, 9.372, 16.583], [7.351, 0.583, 13.386], [0.88, 5.495, 15.791], [2.042, 9.673, 15.022], [9.442, 3.027, 14.7], [1.311, 8.109, 14.766], [5.238, 5.06, 18.319], [9.961, 0.164, 14.166], [1.116, 7.763, 17.634], [1.737, 3.999, 15.91], [3.455, 9.884, 14.022], [8.472, 5.618, 16.038], [1.467, 0.991, 18.674], [4.415, 8.239, 16.521], [0.749, 3.014, 14.794]]}, "run_times": ["melt and quench of 2 cells with the learned potential PET-MAD, 64 runs (166 atoms): 1,960 to 6,501 s each on 4 vCPUs (AMD EPYC, Intel Xeon).", "r²SCAN relaxation, 128 runs (166 atoms): 92 to 930 s each on 16 vCPUs (AMD EPYC, Intel Xeon).", "HSE06 single point, 4 runs (166 atoms): 463 to 975 s each on 16 vCPUs (AMD EPYC, Intel Xeon)."]}